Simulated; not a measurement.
{"formula": "K3BiTa2O9", "space_group": "P-3m1", "property": "Bader charges", "method": {"name": "r²SCAN, with Bader's analysis of the density", "program": "our DFT code", "known_error": "In our tests on over 100 crystals, our DFT code's and VASP's mean charges of an element differed by 0.01 e in the median, and by about 0.3 e at most, in perchlorates, where our DFT code's match a calculation with all the electrons."}, "notes": ["A Bader charge is not an oxidation state: in a salt it's usually smaller, and in an alloy it also counts how the atoms share the space.", "Our own script averages the atoms' charges, and gives any maximum of the density on a bond between two like atoms of a non-metal or metalloid to those atoms.", "The values leave out spin–orbit coupling.", "The remaining notes are on the crystal's structure and ground state.", "The gap in r²SCAN is typically 20 to 30% too narrow, by our tests."], "structure": {"cell": {"a": 5.716, "c": 7.007}, "sites": [["K", "1a", 0, 0, 0], ["K", "2d", "1/3", "2/3", 0.3346], ["Bi", "1b", 0, 0, 0.5], ["Ta", "2d", "1/3", "2/3", 0.8386], ["O", "3e", 0.5, 0, 0], ["O", "6i", 0.171, 0.829, 0.674]], "relaxed_in": "r²SCAN", "starting_structure": "a calculated one from the Alexandria database"}, "values": {"mean_charges_e": {"K": 0.84, "Bi": 2.72, "Ta": 3.03, "O": -1.26}, "mean_basin_volumes_Å3": {"K": 16.0, "Bi": 11.9, "Ta": 9.0, "O": 13.4}}, "ground_state": {"method": "r²SCAN", "program": "our DFT code", "energy_above_hull_meV_per_atom": 22, "magnetic_order": "none"}, "run_times": {"this_property": ["Our DFT code, r²SCAN single point with Bader charges (15 atoms, 243 k-points): 35 s on 4 vCPUs (Intel Xeon)."]}}